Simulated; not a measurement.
{"formula": "Na4ErY3Se8", "space_group": "R-3m", "property": "effective masses", "method": {"name": "r²SCAN+rVV10 without spin–orbit coupling or phonons, as the bare bands' conductivity masses, averaged over each edge's carriers at 300 K", "program": "Our DFT code and BoltzTraP2 26.3.1", "known_error": "We have no test with 4f electrons in the core, and in our tests against HSE06 with spin–orbit coupling, r²SCAN's mean masses were 8% off for the electrons of 12 semiconductors and 13% off for the holes of nine, which were mostly too light."}, "notes": ["A carrier's mass is the harmonic mean over directions.", "The distance to the next band is the least at one k-point, among the states within 0.1 eV of the edge.", "Real 4f levels, which are left out, can lie within the gap, and then take the place of a band edge.", "Spin–orbit coupling splits a degenerate valence top, and can make the holes' density-of-states mass lighter.", "The calculated cell is nearly 4 copies of a smaller one. That folds the bands, so the next band can be the same one, brought from another wavevector.", "The remaining notes are on the crystal's structure and ground state.", "Er is calculated as trivalent, with its 4f electrons held in the core, so their moment and levels are left out. Its PAW file is pslibrary's, regenerated with an added f projector that was set by agreement with VASP.", "The gap in r²SCAN+rVV10 is usually too narrow, but the 4f levels that are left out, above all Pr's and Tb's, can really lie inside a wide gap, and make the real one narrower still."], "values": {"electron_mass_mₑ": 0.56, "electron_masses_by_direction_mₑ": {"in the ab plane": 0.5, "along c": 0.73}, "electron_density_of_states_mass_mₑ": 1.1, "effective_density_of_conduction_states_at_300_K_per_cm3": 2.7e+19, "distance_to_the_next_conduction_band_eV": 0.01, "hole_mass_mₑ": 0.78, "hole_masses_by_direction_mₑ": {"in the ab plane": 0.57, "along c": 2.7}, "hole_density_of_states_mass_mₑ": 1.5, "effective_density_of_valence_states_at_300_K_per_cm3": 4.6e+19, "distance_to_the_next_valence_band_eV": 0.0}, "structure": {"cell": {"a": 8.202, "c": 20.602}, "sites": [["Na", "3a", 0, 0, 0], ["Na", "9e", 0.5, 0, 0], ["Er", "3b", 0, 0, 0.5], ["Y", "9d", 0.5, 0, 0.5], ["Se", "6c", 0, 0, 0.2445], ["Se", "18h", 0.1654, 0.8346, 0.5774]], "relaxed_in": "r²SCAN+rVV10", "starting_structure": "a calculated one from the Alexandria database"}, "ground_state": {"method": "r²SCAN+rVV10", "program": "our DFT code", "energy_above_hull_meV_per_atom": 0, "magnetic_order_without_4f_moments": "none"}, "notes_on_the_results": {"notes": ["Two bands meet at the valence top, to within 5 meV."]}, "run_times": {"this_property": ["Our DFT code, r²SCAN+rVV10 single point with band energies (16 atoms, 3×3×3 k-mesh, bands at 19 k-points): 25 s on 4 vCPUs (Intel Xeon).", "Our DFT code, r²SCAN+rVV10 single point with band energies, 5 runs (16 atoms, 3×3×3 k-mesh): from 24 s (bands at 114 k-points) to 45 s (bands at 320 k-points) on 16 vCPUs (Intel Xeon), summing to 2.8 min.", "BoltzTraP2, band interpolation and Boltzmann transport (16 atoms, 6 bands, 607 irreducible k-points): 14 s on 4 vCPUs (AMD EPYC).", "Together these used 48 vCPU-minutes."]}}